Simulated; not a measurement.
{"formula": "Rb4ThPu3Se8", "space_group": "R-3m", "property": "Bader charges", "method": {"name": "r²SCAN+rVV10, with Bader's analysis of the density", "program": "our DFT code", "known_error": "In our tests on over 100 crystals, our DFT code's and VASP's mean charges of an element differed by 0.01 e in the median, and by about 0.3 e at most, in perchlorates, where our DFT code's match a calculation with all the electrons."}, "notes": ["A Bader charge is not an oxidation state: in a salt it's usually smaller, and in an alloy it also counts how the atoms share the space.", "Our own script averages the atoms' charges, and gives any maximum of the density on a bond between two like atoms of a non-metal or metalloid to those atoms.", "Electrons between the atoms, as in an electride, count as an atom's unless the density has a maximum there.", "The values leave out spin–orbit coupling.", "The remaining notes are on the crystal's structure and ground state.", "A partly filled 5f shell has several states in r²SCAN, and a calculation can end in one that is up to 0.1 eV per atom above the lowest, with another gap and another ranking of the magnetic orders. In our tests, r²SCAN's volumes for metals with moments on plutonium ran from 6% too small to 10% too large.", "The ground state's moments on plutonium are the spins alone, without the orbital moments that spin–orbit coupling brings. The real moments on plutonium, and their order, may be quite different, and in many such metals they vanish.", "r²SCAN+rVV10 can give a metal moments that are too large, or that the real one lacks, and can choose the wrong order."], "caution": "The crystal's structure or ground state is in some doubt; see the notes after the results.", "values": {"mean_charges_e": {"Rb": 0.79, "Th": 2.23, "Pu": 1.66, "Se": -1.29}, "mean_basin_volumes_Å3": {"Rb": 28.7, "Th": 22.4, "Pu": 22.8, "Se": 38.6}}, "structure": {"cell": {"a": 8.691, "c": 23.607}, "sites": [["Rb", "3a", 0, 0, 0], ["Rb", "9e", 0.5, 0, 0], ["Th", "3b", 0, 0, 0.5], ["Pu", "9d", 0.5, 0, 0.5], ["Se", "6c", 0, 0, 0.2336], ["Se", "18h", 0.1636, 0.8364, 0.5671]], "relaxed_in": "r²SCAN+rVV10", "starting_structure": "a calculated one from the Alexandria database"}, "ground_state": {"method": "r²SCAN+rVV10", "program": "our DFT code", "energy_above_hull_meV_per_atom": 0, "magnetic_order": "ferromagnetic", "kind_of_order_is_decided_in_this_method": false}, "notes_on_the_results": {"notes": ["The remaining notes are on the crystal's structure and ground state.", "The magnetic order is undecided, since the lowest states are too close to rank with confidence.", "The ground state's Fermi level lies less than 0.1 eV above a gap of about 0.5 eV, with 1 electron between them for every 16 atoms. DFT can miss strong correlation in the 5f bands of plutonium, so the real states at the Fermi level may be quite different."]}, "run_times": {"this_property": ["Our DFT code, r²SCAN+rVV10 single point with Bader charges (16 atoms, 8×8×8 k-mesh, spin-polarised): 2.1 min on 16 vCPUs (AMD EPYC)."]}}